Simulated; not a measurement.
{"formula": "Sc3SbTe2", "space_group": "Immm", "property": "plasma frequency and Fermi velocity", "method": {"name": "r²SCAN+rVV10", "program": "The DFT code and BoltzTraP2 26.3.1", "known_error": "In our tests on 28 metals, its plasma frequencies missed the measured ones by 13% in the median and were mostly too high, most of all in the magnets Fe and FeSn, at 1.7 and 2.6 times the measured."}, "notes": ["BoltzTraP2 interpolated the bands from 578 irreducible k-points. The sums over the Fermi surface are at 300 K, without spin–orbit coupling. The plasma frequency is Drude's, unscreened. All electrons are taken to have one mean free path λ, which isn't calculated. Correlations that make electrons heavier are left out."], "structure": {"cell": {"a": 4.147, "b": 5.846, "c": 12.47}, "sites": [["Sc", "2a", 0, 0, 0], ["Sc", "4i", 0, 0, 0.3416], ["Sb", "2d", 0.5, 0, 0.5], ["Te", "4j", 0.5, 0, 0.1692]], "relaxed_in": "r²SCAN+rVV10", "starting_structure": "a calculated one from the Alexandria database"}, "values": {"plasma_frequency_eV": 4.19, "rms_fermi_velocity_1e5_m_per_s": 5.22, "resistivity_times_mean_free_path_1e-16_ohm_m2": 15.4, "lowest_plasma_frequency_eV": 3.71, "highest_plasma_frequency_eV": 4.63, "resistivity_times_mean_free_path_along_best_axis_1e-16_ohm_m2": 13.5, "resistivity_times_mean_free_path_along_worst_axis_1e-16_ohm_m2": 18.2}, "ground_state": {"method": "r²SCAN+rVV10", "program": "dft", "energy_above_hull_meV_per_atom": 42, "magnetic_order": "none"}, "notes_on_the_results": {"notes": ["The plasma frequency is 4.63 eV along b, 4.19 along a and 3.71 along c, with a root mean square of 4.19.", "The resistivity times λ is 13.5 × 10⁻¹⁶ Ω m² along b, 15.2 along a and 18.2 along c, with a harmonic mean of 15.4."]}, "run_times": {"this_property": ["r²SCAN+rVV10 single point with band energies (6 atoms, 320 k-points, bands at 93 k-points): 16 s on 4 vCPUs (AMD EPYC).", "r²SCAN+rVV10 single point with band energies, 4 runs (6 atoms, 320 k-points): from 7 s (bands at 320 k-points) to 12 s (bands at 578 k-points) on 16 vCPUs (AMD EPYC), summing to 37 s.", "BoltzTraP2, band interpolation and Boltzmann transport, 3 runs (6 atoms, 6 bands): from 4 s (578 irreducible k-points) to 6 s (249 irreducible k-points) on 4 vCPUs (AMD EPYC), summing to 16 s.", "Together these used 12 vCPU-minutes."]}}